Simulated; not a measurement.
{"formula": "CsNH2SO3", "space_group": "Pnma", "property": "refractive index and optical absorption", "method": {"name": "r²SCAN by independent particles, moved to HSE06's gap, without excitons, local fields, phonons or spin–orbit coupling", "program": "dft", "known_error": "In our tests on 54 crystals with direct gaps over 1.2 eV, it missed the refractive index measured below the gap by 3% on average, while Abbe numbers were about a quarter too high, and absorption near the edge was often only half the measured."}, "notes": ["The onsets share the error of HSE06's gap. In our tests on 19 crystals other than halides to which it gave over 6 eV, HSE06 missed the measured gap, mostly an edge of absorption, by 0.65 eV on average, and was usually too narrow.", "The remaining notes are on the crystal's structure and ground state.", "A real form can lie above another if it is made at high pressure or temperature. DFT can also misrank two forms, as r²SCAN puts rutile above anatase, and hcp Co above bcc.", "The gap in r²SCAN is typically 20 to 30% too narrow, by our tests."], "caution": "The crystal's structure or ground state is in some doubt; see the notes after the results.", "values": {"refractive_index_at_long_wavelengths": 1.56, "electronic_permittivity": 2.43, "refractive_index_at_589_nm": 1.57, "refractive_index_at_589_nm_by_polarisation": {"along a": 1.57, "along b": 1.58, "along c": 1.56}, "birefringence_at_long_wavelengths": 0.022, "birefringence_at_589_nm": 0.023, "abbe_number": 75, "onset_of_direct_absorption_at_1_per_μm_eV": 8.23, "onset_above_band_gap_eV": 1.18, "onset_of_direct_absorption_at_10_per_μm_eV": 8.71, "direct_absorption_at_589_nm_per_μm": 0, "efficiency_of_an_ideal_solar_cell_0.5_μm_thick_by_direct_absorption_percent": 0.0}, "structure": {"cell": {"a": 8.625, "b": 6.577, "c": 8.49}, "sites": [["Cs", "4c", 0.1231, 0.25, 0.0803], ["N", "4c", 0.5029, 0.25, 1.0007], ["H", "8d", 0.0073, 0.1249, 0.4286], ["S", "4c", 0.1441, 0.25, 0.6334], ["O", "4c", 0.2943, 0.25, 0.5538], ["O", "8d", 0.1169, 0.0636, 0.7233]], "relaxed_in": "r²SCAN", "starting_structure": "a calculated one from the Materials Project"}, "ground_state": {"method": "r²SCAN", "program": "dft", "energy_above_hull_meV_per_atom": 86, "magnetic_order": "none"}, "notes_on_the_results": {"notes": ["Every transition is moved up by 1.07 eV, which makes the least direct gap 7.07 eV, as in HSE06. The band gap in HSE06 is 7.05 eV, and without phonons nothing is absorbed between the two.", "The transition across r²SCAN's least direct gap, at Γ, is forbidden or nearly so: its Kane energy 2|p|²/m is under 0.01 eV. The first transition at that point whose mean Kane energy is 1 eV or more lies 1.31 eV higher.", "Direct absorption that is under 1 per μm, but can still matter in a thick piece, begins at the least direct gap of 7.07 eV.", "Some polarisation reaches 1 per μm at 8.12 eV, and at 8.34 eV all of them do, a spread of 0.22 eV. By axis, it is first reached at 8.12 eV along a, 8.28 eV along b and 8.34 eV along c.", "Up to 14 eV, the mean ε₂, smoothed by 0.1 eV, has a peak of 2.6 at 11.2 eV.", "The remaining notes are on the crystal's structure and ground state.", "Another structure of this formula, a measured one (COD 8101552) in space group P2_1/c, lies 26 meV per atom below the crystal."]}, "run_times": {"this_property": ["HSE06 single point with band energies (32 atoms, 3×3×3 k-mesh, bands at 7 k-points): 26 s on 16 vCPUs (AMD EPYC).", "r²SCAN single point with independent-particle optics (32 atoms, 54 k-points, 188 bands, k·p interpolation between the k-points): 98 s on 4 vCPUs (AMD EPYC).", "r²SCAN single point with independent-particle optics (32 atoms, 54 k-points, 1 k-point for the optics, 68 empty bands): 17 s on 16 vCPUs (AMD EPYC).", "Together these used 18 vCPU-minutes."]}}